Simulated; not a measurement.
{"formula": "La3Cu4Zn2", "space_group": "C2/m", "property": "optical response and colour of a metal", "method": {"name": "r²SCAN", "program": "dft", "known_error": "In our tests on 21 metals, its reflectance near 633 nm missed the measured one by 4 percentage points in the median, but by 19 to 28 in copper, TiN and AuAl₂, and in an earlier test by 38 in VN."}, "notes": ["The spectrum is that of independent particles, without local fields or spin–orbit coupling. The free electrons' damping isn't calculated, but taken as 0.1 eV. The transitions between bands are smeared by 0.1 eV, and their lifetimes, which would smooth peaks and dips, are left out.", "A reflectance is a flat surface's at normal incidence, and the colour is that of its mirror reflection in daylight. They and ε are means over polarisations. The film is free-standing and has that mean ε, and the sunlight is AM1.5G. The sphere is far smaller than the wavelength, and a value for a range is a mean over photon energy. The dip is the lowest clear local minimum from 390 to 750 nm, and its place is only rough.", "r²SCAN puts the filled d bands of Cu too high, so any transitions from them begin too low, in a true metal by some tenths of an eV. r²SCAN misplaces the f levels of La, so the transitions from or to them are unreliable.", "The lowest plasmon is taken as the first energy at which ε₁ rises through zero with an ε₂ under 2, or under 5 if that zero is sharp. The strongest peak of energy loss can lie far higher. Over 8 eV ε₁ often grazes zero, so the plasmon can be many eV wide, and another zero could have counted. Its energy hasn't been tested against measurement."], "structure": {"cell": {"a": 10.938, "b": 4.356, "c": 8.507, "beta": 108.61}, "sites": [["La", "2a", 0, 0, 0], ["La", "4i", 0.3393, 0, 0.327], ["Cu", "4i", 0.0623, 0, 0.3964], ["Cu", "4i", 0.2779, 0, 0.9446], ["Zn", "4i", 0.3804, 0, 0.7147]], "relaxed_in": "r²SCAN", "starting_structure": "a calculated one from the Alexandria database"}, "values": {"unscreened_plasma_energy_of_free_electrons_eV": 4.45, "least_unscreened_plasma_energy_over_polarisations_eV": 3.71, "polarisation_of_plasmon_and_onset": "in the direction in which the crystal conducts best", "lowest_plasmon_eV": 11.87, "interband_onset_eV": null, "reflectance_percent": {"450 nm": 44, "550 nm": 66, "633 nm": 77, "650 nm": 79}, "permittivity_at_633_nm": {"ε1": -13, "ε2": 8.0}, "dip_in_reflectance": {"wavelength_nm": 420, "reflectance_percent": 41}, "interband_ε2": {"0.5 eV": 73, "0.75 eV": 64, "1 eV": 51, "1.25 eV": 39, "1.5 eV": 22, "2 eV": 7.3, "3 eV": 7.9, "5 eV": 5.3}, "plasmonic_quality_−ε1/ε2_at_633_nm": 1.7, "colour_CIELAB": {"L*": 85, "a*": 2, "b*": 20, "C*": 20}, "sunlight_absorbed_by_an_opaque_piece_percent": 29, "daylight_through_a_10_nm_film_percent": 45, "width_of_hyperbolic_range_eV": 0.0, "absorption_of_a_small_sphere_in_water_um2_per_um3": {"400 to 700 nm": 30, "700 to 1350 nm": 2.9}, "mean_interband_ε2_from_800_to_2500_nm": 49}, "ground_state": {"method": "r²SCAN", "program": "dft", "energy_above_hull_meV_per_atom": 16, "magnetic_order": "none"}, "notes_on_the_results": {"notes": ["The free electrons' plasma energy is 4.45 eV (4.8 along b, 4.7 at 28° from c and 3.7 at 47° from a). The plasmon is given for light polarised in the direction in which the crystal conducts best. That polarisation's ε₁ first rises through zero at 4.53 eV, but with an ε₂ of 4.1 that is too damped to count as a plasmon. With such a loss a zero counts only if its width is under a fifth of its energy, and this one's width is 1.38 eV. The lowest zero that is sharp, or has little loss, is the plasmon at 11.87 eV.", "Up to 8 eV, the mean ε₂ of the transitions between bands has local peaks of 8.6 at 3.3 eV and 5.3 at 5.1 eV. For light polarised in the direction in which the crystal conducts best, the ε₂ of the transitions between bands is already over 1 at 0.3 eV, the lowest energy that is looked at, so no onset is given. A clear window, in which it stays under 1 just above the plasmon, is looked for only where the plasmon lies under 5 eV.", "At 633 nm, depending on the polarisation, the reflectance runs from 76 to 80%, a contrast of 4 points.", "The absorption of a small sphere of it in water has no strong, clear peak between 0.5 and 5 eV, but rises to 75 μm² per μm³ by 5 eV. The sphere's plasmon needs ε₁ near −3.5 and a small ε₂.", "From 2.76 eV to 3.23 eV, ε₁ is negative for one polarisation and positive for another, and that is the widest of several such stretches. But to count as hyperbolic it has to be larger in size than ε₂ in both, and no such range is 0.05 eV wide. Within that stretch it comes nearest at 2.96 eV, where ε is −2.5 + 6.9i along b and 1.5 + 8.8i at 43° from a."]}, "run_times": {"this_property": ["r²SCAN single point with independent-particle optics (9 atoms, 375 k-points, 159 bands, k·p interpolation between the k-points): 59 s on 16 vCPUs (AMD EPYC)."]}}